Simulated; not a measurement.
{"subject": "Diffusion of W in place of Rh, with one Rh vacancy, along the Σ5 (310)[001] symmetric tilt boundary of RhAl (CsCl type)", "series": ["Vacancies, alone or with a guest, diffusing along the Σ5 (310)[001] symmetric tilt boundary of RhAl (CsCl type), in which the moving element changes", "Diffusion of W in place of Rh, with one Rh vacancy, along grain boundaries of RhAl (CsCl type), in which the boundary changes"], "method": "Plane-wave PAW r²SCAN in our DFT code, at a cutoff of 450 eV, with no spin–orbit coupling, zero-point energy, tunnelling or entropy. The periodic cell has 156 sites and one defect, 8.9 Å from its images. Its size is fixed, as are the atoms at its second boundary, 12.7 Å away. The perfect crystal's cell has 128 sites, and meshes that are about as dense. The perfect crystal's lowest form was also relaxed in r²SCAN in a cell of 432 sites. That changes its lowest energy by -0.20 eV in r²SCAN, and the segregation energies count from there. PBEsol and RPBE take r²SCAN's change. The perfect crystal's barriers are still the smaller cell's. A learned potential proposed the defect's forms and the hops between them, some of several atoms at once, within about 4.5 Å of the boundary. An optimiser of ours then relaxed on r²SCAN's forces the forms that might be lowest, and the forms and saddles of the lowest routes, aiming at 0.03 eV/Å, on 5 k-points and with a Gaussian smearing of 0.25 eV. Those runs had no spin. It passed by those of the host's hops that the potential, corrected by the case's DFT results, put about 0.3 eV or more under their route's top. Hops in which atoms pass from site to site in a ring round the cell, or that take an antisite about half its width from the rest of the defect, were left out. Each relaxed hop was traced from end to end, in steps that move no atom by more than about 1 Å, so a short one may have no points but its ends and its top. No frequencies were calculated. Each energy is a single point on 27 k-points, with a search for lower electronic states, extrapolated from a smearing of 0.15 eV. There the program solves a few k-points and interpolates to the rest, and the search's trials take a coarser mesh. The other methods are such single points on r²SCAN's deciding structures, on 27 k-points, scaled to their own volume of RhAl: PBEsol (360 eV, lengths × 0.9977) and RPBE (360 eV, lengths × 1.0142). Lengths, charges and moments are r²SCAN's. A route is a chain of hops that carries W on without end, at least partly along the named direction, and its migration barrier is its highest point over that defect's lowest form. A guest and its vacancy or extra atom travel together, within about half the cell's width, so routes on which they part are left out. Of the host's atoms only Rh was sent from site to site, so forms and routes with antisites weren't sought, though any that turned up count. They could raise or lower the barrier. Each migration barrier counts from the lowest state in its own cell, so where the boundary binds the mover it can have a higher one than the crystal and still carry more.", "known_errors": "In random cases without a gap, a second search, twice as hard and on another potential, changed the easiest direction's value by 0.03 eV on average (2% of the mean value), and by over 0.1 eV in 4 of 32, and the other direction's by 0.02 eV on average (1% of the mean value), and by over 0.1 eV in 3 of 32. In tests, mostly of metals' grain boundaries, a new search in a cell of about twice the area changed the easiest direction's value by 0.15 eV on average (8% of the mean value), and by over 0.1 eV in 7 of 12, and the other direction's by 0.13 eV on average (6% of the mean value), and by over 0.1 eV in 3 of 11. One ordered boundary or interface at 0 K isn't a real one, which is more disordered and has many routes. ", "lab_check": "Too few measurements could be compared to pass or fail our migration barriers in conducting compounds. The mean error of r²SCAN was 1.56 eV for 3 loosely measured activation energies of guests in films of TiN (205% of their size, with all of ours too high). Such measurements disagree widely, and a film may have open gaps between its grains.", "clean_boundary": {"method": "r²SCAN", "crystal": "CsCl type", "sigma": 5, "disorientation_deg": 36.87, "energy_J_m2": 1.503, "excess_volume_A": 0.47, "work_of_separation_J_m2": 3.5, "roomiest_hole_radius_A": 2.24, "roomiest_hole_radius_in_the_bulk_A": 1.67, "repeat_in_coincidence_cells": 1, "found_by": "A search of 1,000 trials on interatomic potentials, ranked by the learned PET-MAD, varied the grains' slide, the boundary's number of atoms and its repeat, at the crystal's composition. r²SCAN relaxed the lowest candidates, and this is the lowest of those that ended soundly, or the simplest that ties with it."}, "doubts": ["Some of these results are doubtful; see the notes after them."], "in_the_perfect_crystal": [{"defect": "W in place of Rh, with one Rh vacancy", "searched": {"PET-MAD": {"starts": 20, "forms": 4, "paths": 13}, "r²SCAN": {"forms": 3, "paths": 2}}, "forms": [{"form": "A", "W": {"neighbours_A": {"Al": [2.58, 2.58, 2.58, 2.58, 2.59, 2.59, 2.59, 2.6], "Rh": [3.01, 3.01, 3.03, 3.03, 3.05, 3.05]}, "next_atom_beyond_those_A": 4.21, "Voronoi_volume_A3": 13.5, "from_the_nearest_Rh_site_A": 0.04, "Bader_charge_e": -2.56}, "emptiest_Rh_site_before_it_was_emptied": {"neighbours_A": {"Al": [2.58, 2.58, 2.58, 2.58, 2.58, 2.58, 2.58, 2.58], "Rh": [2.98, 2.98, 2.98, 2.98, 2.98, 2.98]}, "next_atom_beyond_those_A": 4.21, "Voronoi_volume_A3": 13.2}, "nearest_atom_to_that_site_now_A": 2.47, "W_to_that_A": 4.18, "over_the_lowest_form_eV": {"r²SCAN": 0.0}}, {"form": "B", "W": {"neighbours_A": {"Al": [2.56, 2.56, 2.56, 2.56, 2.58, 2.58, 2.58, 2.58], "Rh": [3.0, 3.02, 3.02, 3.02, 3.02]}, "next_atom_beyond_those_A": 4.21, "Voronoi_volume_A3": 13.4, "from_the_nearest_Rh_site_A": 0.02, "Bader_charge_e": -3.19}, "emptiest_Rh_site_before_it_was_emptied": {"neighbours_A": {"Al": [2.58, 2.58, 2.58, 2.58, 2.58, 2.58, 2.58, 2.58], "Rh": [2.98, 2.98, 2.98, 2.98, 2.98, 2.98]}, "next_atom_beyond_those_A": 4.21, "Voronoi_volume_A3": 13.2}, "nearest_atom_to_that_site_now_A": 2.45, "W_to_that_A": 3.0, "over_the_lowest_form_eV": {"r²SCAN": 0.48}}], "main_hops": [{"hop": 1, "between_forms": ["B", "B"], "atoms_that_move_A": [["W", 3.02]], "W_at_the_top": {"neighbours_A": {"Al": [2.42, 2.42, 2.42, 2.42]}, "next_atom_beyond_those_A": 3.31, "Voronoi_volume_A3": 17.5, "Bader_charge_e": -1.4}, "top_over_its_two_ends_eV": {"r²SCAN": [3.32, 3.32]}, "top_over_the_lowest_form_eV": {"r²SCAN": 3.8}}], "lowest_route_in_any_direction": {"hops_in_a_repeat": 5, "repeat_A": 2.98, "highest_hop": 1, "migration_barrier_eV": {"r²SCAN": 3.8, "PBEsol": 3.74, "RPBE": 3.51}}}], "at_the_boundary": [{"defect": "W in place of Rh, with one Rh vacancy", "searched": {"PET-MAD": {"starts": 91, "forms": 97, "paths": 229}, "r²SCAN": {"forms": 19, "paths": 15, "further_tops_looked_at": 5}}, "forms": [{"form": "A", "W": {"height_A": 0.01, "neighbours_A": {"Al": [2.66, 2.66, 2.68, 2.68, 2.8, 2.81, 2.81, 2.82], "Rh": [2.89, 2.9, 3.01, 3.03, 3.27, 3.28]}, "next_atom_beyond_those_A": 4.14, "Voronoi_volume_A3": 15.7, "from_the_nearest_Rh_site_A": 0.36}, "emptiest_Rh_site_before_it_was_emptied": {"height_A": 1.29, "neighbours_A": {"Al": [2.47, 2.47, 2.51, 2.51, 2.69, 2.69], "Rh": [2.59, 2.89, 2.92, 2.98, 2.98]}, "next_atom_beyond_those_A": 3.3, "Voronoi_volume_A3": 14.3}, "nearest_atom_to_that_site_now_A": 2.36, "W_to_that_A": 4.2, "over_the_lowest_form_eV": {"r²SCAN": 0.0}}, {"form": "B", "W": {"height_A": 0.6, "neighbours_A": {"Al": [2.65, 2.65, 2.67, 2.67, 2.9, 2.9, 3.29, 3.29], "Rh": [3.06, 3.06, 3.06, 3.23]}, "next_atom_beyond_those_A": 3.44, "Voronoi_volume_A3": 18.2, "from_the_nearest_Rh_site_A": 0.7}, "emptiest_Rh_site_before_it_was_emptied": {"height_A": 1.29, "neighbours_A": {"Al": [2.47, 2.47, 2.51, 2.51, 2.69, 2.69], "Rh": [2.59, 2.89, 2.92, 2.98, 2.98]}, "next_atom_beyond_those_A": 3.3, "Voronoi_volume_A3": 14.3}, "nearest_atom_to_that_site_now_A": 1.9, "W_to_that_A": 1.9, "over_the_lowest_form_eV": {"r²SCAN": 0.69}}, {"form": "C", "W": {"height_A": 1.03, "neighbours_A": {"Rh": [2.36, 2.87, 2.93, 2.97, 3.12, 3.24], "Al": [2.63, 2.65, 2.68, 2.69, 2.73, 2.74]}, "next_atom_beyond_those_A": 3.73, "Voronoi_volume_A3": 15.3, "from_the_nearest_Rh_site_A": 0.27}, "emptiest_Rh_site_before_it_was_emptied": {"height_A": 1.29, "neighbours_A": {"Al": [2.47, 2.47, 2.51, 2.51, 2.69, 2.69], "Rh": [2.59, 2.89, 2.92, 2.98, 2.98]}, "next_atom_beyond_those_A": 3.3, "Voronoi_volume_A3": 14.3}, "nearest_atom_to_that_site_now_A": 2.36, "W_to_that_A": 3.73, "over_the_lowest_form_eV": {"r²SCAN": 0.83}}, {"form": "D", "W": {"height_A": 1.07, "neighbours_A": {"Rh": [2.37, 2.74, 2.93, 3.08, 3.22], "Al": [2.6, 2.63, 2.66, 2.66, 2.7, 2.79]}, "next_atom_beyond_those_A": 3.6, "Voronoi_volume_A3": 15.4, "from_the_nearest_Rh_site_A": 0.3}, "emptiest_Rh_site_before_it_was_emptied": {"height_A": 1.29, "neighbours_A": {"Al": [2.47, 2.47, 2.51, 2.51, 2.69, 2.69], "Rh": [2.59, 2.89, 2.92, 2.98, 2.98]}, "next_atom_beyond_those_A": 3.3, "Voronoi_volume_A3": 14.3}, "nearest_atom_to_that_site_now_A": 2.31, "W_to_that_A": 3.18, "over_the_lowest_form_eV": {"r²SCAN": 1.05}}, {"form": "E", "W": {"height_A": 1.29, "neighbours_A": {"Rh": [2.46, 2.56, 2.64, 2.79], "Al": [2.57, 2.66, 2.81, 2.82, 2.99, 3.07, 3.08]}, "next_atom_beyond_those_A": 3.78, "Voronoi_volume_A3": 15.9, "from_the_nearest_Rh_site_A": 2.4}, "antisites": ["Al on Rh, 4.2 Å from the empty site", "W on Al, 2.5 Å from the empty site"], "element_of_the_empty_site": "Rh", "emptiest_Rh_site_before_it_was_emptied": {"height_A": 2.08, "neighbours_A": {"Al": [2.53, 2.53, 2.57, 2.57, 2.61, 2.61, 2.73, 2.73], "Rh": [2.89, 2.98, 2.98, 3.02, 3.04]}, "next_atom_beyond_those_A": 4.15, "Voronoi_volume_A3": 13.9}, "nearest_atom_to_that_site_now_A": 0.18, "W_to_that_A": 2.56, "host_atoms_well_off_their_sites": 1, "over_the_lowest_form_eV": {"r²SCAN": 2.97}}, {"form": "F", "W": {"height_A": 0.08, "neighbours_A": {"Rh": [2.38, 2.41], "Al": [2.48, 2.5, 2.53, 2.56, 2.56, 2.6]}, "next_atom_beyond_those_A": 3.04, "Voronoi_volume_A3": 13.1, "from_the_nearest_Rh_site_A": 2.14}, "emptiest_Rh_site_before_it_was_emptied": {"height_A": 3.06, "neighbours_A": {"Al": [2.5, 2.5, 2.57, 2.57, 2.62, 2.62, 2.64, 2.64], "Rh": [2.92, 2.98, 2.98, 2.98, 3.02, 3.15]}, "next_atom_beyond_those_A": 4.17, "Voronoi_volume_A3": 13.3}, "nearest_atom_to_that_site_now_A": 2.28, "W_to_that_A": 3.78, "over_the_lowest_form_eV": {"r²SCAN": 3.95}}], "main_hops": [{"hop": 1, "between_forms": ["D", "D"], "atoms_that_move_A": [["W", 3.36]], "W_at_the_top": {"height_A": 0.88, "neighbours_A": {"Rh": [2.48, 2.48], "Al": [2.49, 2.51, 2.55]}, "next_atom_beyond_those_A": 3.29, "Voronoi_volume_A3": 17.9}, "top_over_its_two_ends_eV": {"r²SCAN": [0.98, 0.98]}, "top_over_the_lowest_form_eV": {"r²SCAN": 2.03}}, {"hop": 2, "between_forms": ["C", "B"], "atoms_that_move_A": [["Rh", 3.01]], "Rh_at_the_top": {"height_A": 1.12, "neighbours_A": {"Al": [2.33, 2.34, 2.49], "W": [2.43], "Rh": [2.74]}, "next_atom_beyond_those_A": 3.21, "Voronoi_volume_A3": 17.1}, "top_over_its_two_ends_eV": {"r²SCAN": [1.31, 1.45]}, "top_over_the_lowest_form_eV": {"r²SCAN": 2.14}}, {"hop": 3, "between_forms": ["one that isn't listed", "F"], "atoms_that_move_A": [["Al", 2.4], ["W", 2.18]], "W_at_the_top": {"height_A": 0.12, "neighbours_A": {"Rh": [2.4, 2.47, 2.69], "Al": [2.43, 2.55, 2.57, 2.64, 2.78, 2.81]}, "next_atom_beyond_those_A": 3.6, "Voronoi_volume_A3": 14.8}, "top_over_the_lowest_form_eV": {"r²SCAN": 5.14}}, {"hop": 4, "between_forms": ["one that isn't listed", "one that isn't listed"], "atoms_that_move_A": [["Rh", 2.74], ["Al", 2.16]], "Rh_at_the_top": {"height_A": 2.88, "neighbours_A": {"Al": [2.48, 2.53, 2.55, 2.56], "Rh": [2.56, 2.66, 2.66]}, "next_atom_beyond_those_A": 3.03, "Voronoi_volume_A3": 16.3}, "top_over_the_lowest_form_eV": {"r²SCAN": 5.16}}, {"hop": 5, "between_forms": ["F", "E"], "atoms_that_move_A": [["Al", 2.8], ["W", 2.25]], "W_at_the_top": {"height_A": 0.08, "neighbours_A": {"Rh": [2.39, 2.44, 2.98], "Al": [2.43, 2.54, 2.57, 2.58, 2.69, 2.72]}, "next_atom_beyond_those_A": 3.48, "Voronoi_volume_A3": 14.1}, "top_over_its_two_ends_eV": {"r²SCAN": [1.23, 2.21]}, "top_over_the_lowest_form_eV": {"r²SCAN": 5.18}}], "lowest_route_along_[001]": {"hops_in_a_repeat": 5, "repeat_A": {"[001]": 2.98, "[1-30]": 0.0}, "highest_hop": 2, "migration_barrier_eV": {"r²SCAN": 2.14, "PBEsol": 2.03, "RPBE": 1.86}}, "lowest_route_along_[1-30]": {"hops_in_a_repeat": 22, "repeat_A": {"[001]": 0.0, "[1-30]": 9.42}, "highest_hop": 5, "migration_barrier_eV": {"r²SCAN": 5.18, "PBEsol": 4.98, "RPBE": 4.57}}}], "result": {"in the perfect crystal": {"migration_barrier_eV": {"r²SCAN": 3.8, "PBEsol": 3.74, "RPBE": 3.51}}, "along [001]": {"migration_barrier_eV": {"r²SCAN": 2.14, "PBEsol": 2.03, "RPBE": 1.86}}, "along [1-30]": {"migration_barrier_eV": {"r²SCAN": 5.18, "PBEsol": 4.98, "RPBE": 4.57}}, "segregation_energy_eV_negative_if_bound": {"r²SCAN": -1.07, "PBEsol": -1.0, "RPBE": -0.9}, "easiest_top_over_the_lowest_state_in_the_perfect_crystal_eV": {"r²SCAN": 1.07, "PBEsol": 1.03, "RPBE": 0.96}, "easiest_direction_less_the_perfect_crystal_eV": {"r²SCAN": -1.66, "PBEsol": -1.71, "RPBE": -1.65}, "agreement": "The methods agree on the sign. In r²SCAN, PBEsol and RPBE the migration barrier is lower along the boundary. They span 0.06 eV, or 4% of the largest.", "with_the_segregation_energy_counted": {"about": "That difference plus the segregation energy is the change in the activation energy of the flux that this defect carries, while it's dilute and in equilibrium with the perfect crystal. A strongly bound one soon fills its sites, and then gains less. Another defect may carry more.", "easiest_direction_less_the_perfect_crystal_eV": {"r²SCAN": -2.73, "PBEsol": -2.71, "RPBE": -2.55}, "agreement": "The methods agree on the sign. In r²SCAN, PBEsol and RPBE that flux has a lower activation energy along the boundary. They span 0.18 eV, or 7% of the largest."}, "second_code": "On the same structures and the relaxations' k-points, r²SCAN gives the easiest route a migration barrier of 2.14 eV in our DFT code and 2.13 eV in VASP, 0% apart.", "log10_rates": {"about": "The common logarithm of (kT/h) exp(−E/kT), per second, with that migration barrier as E. The prefactor is assumed, and entropies and correlation are left out, so it may be off by a few powers of ten. It's for a defect that is already there.", "at_100_C": {"easiest direction": {"r²SCAN": -16.0, "PBEsol": -14.5, "RPBE": -12.2, "spread": 3.8}, "perfect crystal": {"r²SCAN": -38.4, "PBEsol": -37.6, "RPBE": -34.5, "spread": 3.9}}, "at_400_C": {"easiest direction": {"r²SCAN": -2.9, "PBEsol": -2.1, "RPBE": -0.8, "spread": 2.1}, "perfect crystal": {"r²SCAN": -15.3, "PBEsol": -14.9, "RPBE": -13.1, "spread": 2.2}}}}, "structures": {"of": "W in place of Rh, with one Rh vacancy, at the boundary, relaxed in r²SCAN", "cell_A": [[8.9356, 0.0, 0.0], [0.0, 9.419, 0.0], [0.0, 0.0, 25.4271]], "boundary_at_z_A": 12.71, "symbols": "Al Al Al Al Al Al Al Al Al Al Al Al Al Al Al Rh Rh Rh Rh Rh Rh Rh Rh Rh Al Al Al Al Al Al Al Al Al Al Al Al Al Al Al Al Al Al Al Al Al Al Al Al Al Al Al Al Al Al Al Al Al Al Al Al Al Al Al Al Al Al Al Al Al Al Al Al Al Al Al Al Al Al Al Al Al Al Al Al Al Al Al Rh Rh Rh Rh Rh Rh Rh Rh Rh Rh Rh Rh Rh Rh Rh Rh Rh Rh Rh Rh Rh Rh Rh Rh Rh Rh Rh Rh Rh Rh Rh Rh Rh Rh Rh Rh Rh Rh Rh Rh Rh Rh Rh Rh Rh Rh Rh Rh Rh Rh Rh Rh Rh Rh Rh Rh Rh Rh Rh Rh Rh Rh Rh Rh Rh Rh Rh W", "lowest_form_A": [[1.49, 8.92, 0.0], [1.49, 6.07, 1.3], [1.49, 3.24, 1.94], [1.49, 3.24, 23.49], [1.49, 6.07, 24.12], [4.47, 8.92, 0.0], [4.47, 6.07, 1.3], [4.47, 3.24, 1.94], [4.47, 3.24, 23.49], [4.47, 6.07, 24.12], [7.45, 8.92, 0.0], [7.45, 6.07, 1.3], [7.45, 3.24, 1.94], [7.45, 3.24, 23.49], [7.45, 6.07, 24.12], [0.0, 4.36, 0.0], [0.0, 1.32, 1.29], [0.0, 1.32, 24.13], [2.98, 4.36, 0.0], [2.98, 1.32, 1.29], [2.98, 1.32, 24.13], [5.96, 4.36, 0.0], [5.96, 1.32, 1.29], [5.96, 1.32, 24.13], [1.49, 0.45, 3.06], [1.49, 7.06, 3.97], [1.49, 4.2, 4.95], [1.49, 1.42, 5.89], [1.49, 8.01, 6.84], [1.49, 5.22, 7.76], [1.49, 2.36, 8.76], [1.53, 8.96, 9.74], [1.59, 6.22, 10.72], [1.45, 3.39, 11.42], [1.45, 0.48, 12.7], [1.44, 3.38, 14.0], [1.56, 6.17, 14.74], [1.52, 8.96, 15.7], [1.49, 2.35, 16.67], [1.5, 5.21, 17.66], [1.5, 8.0, 18.58], [1.49, 1.42, 19.54], [1.49, 4.2, 20.47], [1.49, 7.06, 21.46], [1.49, 0.45, 22.37], [4.47, 0.45, 3.06], [4.47, 7.06, 3.97], [4.47, 4.2, 4.95], [4.47, 1.42, 5.89], [4.46, 8.01, 6.84], [4.47, 5.22, 7.76], [4.46, 2.35, 8.76], [4.41, 8.96, 9.76], [4.44, 6.21, 10.82], [4.47, 3.36, 11.41], [4.45, 0.5, 12.69], [4.49, 3.36, 14.0], [4.46, 6.18, 14.61], [4.43, 8.96, 15.69], [4.47, 2.34, 16.66], [4.47, 5.21, 17.66], [4.47, 8.01, 18.58], [4.47, 1.41, 19.54], [4.47, 4.2, 20.47], [4.47, 7.06, 21.46], [4.47, 0.45, 22.37], [7.45, 0.45, 3.06], [7.45, 7.06, 3.97], [7.45, 4.2, 4.96], [7.44, 1.42, 5.89], [7.44, 8.01, 6.85], [7.44, 5.22, 7.76], [7.45, 2.35, 8.76], [7.45, 8.97, 9.68], [7.39, 6.17, 10.66], [7.48, 3.38, 11.42], [7.5, 0.49, 12.72], [7.48, 3.4, 14.0], [7.39, 6.17, 14.76], [7.45, 8.97, 15.75], [7.45, 2.35, 16.67], [7.44, 5.22, 17.67], [7.45, 8.0, 18.58], [7.45, 1.41, 19.54], [7.45, 4.2, 20.47], [7.45, 7.06, 21.46], [7.45, 0.45, 22.36], [0.0, 7.96, 2.08], [0.0, 5.11, 3.06], [0.0, 2.35, 4.03], [-0.0, 8.94, 4.96], [0.0, 6.12, 5.86], [-0.0, 3.31, 6.86], [0.0, 0.48, 7.78], [0.01, 7.08, 8.69], [0.0, 4.31, 9.63], [0.0, 1.44, 10.65], [0.01, 8.0, 11.41], [0.0, 8.01, 14.0], [-0.0, 1.45, 14.78], [0.0, 4.31, 15.79], [0.01, 7.08, 16.75], [0.01, 0.48, 17.65], [0.0, 3.3, 18.57], [0.0, 6.11, 19.57], [0.0, 8.94, 20.47], [-0.0, 2.35, 21.4], [0.0, 5.1, 22.37], [-0.0, 7.96, 23.35], [2.98, 7.96, 2.08], [2.98, 5.1, 3.06], [2.98, 2.35, 4.03], [2.98, 8.94, 4.96], [2.98, 6.11, 5.86], [2.98, 3.3, 6.86], [2.98, 0.48, 7.79], [2.98, 7.09, 8.73], [2.99, 4.34, 9.65], [2.97, 1.46, 10.65], [2.99, 5.04, 12.71], [2.97, 8.09, 13.82], [2.97, 1.46, 14.74], [2.99, 4.29, 15.77], [2.99, 7.06, 16.7], [2.98, 0.47, 17.64], [2.98, 3.3, 18.57], [2.98, 6.11, 19.56], [2.98, 8.94, 20.46], [2.98, 2.35, 21.4], [2.98, 5.1, 22.37], [2.98, 7.96, 23.35], [5.96, 7.96, 2.08], [5.96, 5.11, 3.06], [5.96, 2.35, 4.03], [5.96, 8.94, 4.96], [5.95, 6.12, 5.87], [5.96, 3.3, 6.86], [5.95, 0.48, 7.78], [5.94, 7.08, 8.7], [5.95, 4.29, 9.64], [5.95, 1.45, 10.67], [5.94, 8.08, 11.42], [5.94, 5.1, 12.7], [5.96, 8.09, 13.98], [5.97, 1.46, 14.77], [5.95, 4.3, 15.79], [5.95, 7.07, 16.73], [5.95, 0.48, 17.65], [5.96, 3.3, 18.57], [5.96, 6.11, 19.57], [5.96, 8.94, 20.47], [5.96, 2.35, 21.4], [5.96, 5.1, 22.37], [5.96, 7.96, 23.35], [0.01, 5.42, 12.71]], "top_of_the_easiest_route_A": [[1.49, 8.92, 0.0], [1.49, 6.07, 1.3], [1.49, 3.24, 1.94], [1.49, 3.24, 23.49], [1.49, 6.07, 24.12], [4.47, 8.92, 0.0], [4.47, 6.07, 1.3], [4.47, 3.24, 1.94], [4.47, 3.24, 23.49], [4.47, 6.07, 24.12], [7.45, 8.92, 0.0], [7.45, 6.07, 1.3], [7.45, 3.24, 1.94], [7.45, 3.24, 23.49], [7.45, 6.07, 24.12], [0.0, 4.36, 0.0], [0.0, 1.32, 1.29], [0.0, 1.32, 24.13], [2.98, 4.36, 0.0], [2.98, 1.32, 1.29], [2.98, 1.32, 24.13], [5.96, 4.36, 0.0], [5.96, 1.32, 1.29], [5.96, 1.32, 24.13], [1.49, 0.45, 3.06], [1.49, 7.07, 3.98], [1.49, 4.22, 4.95], [1.49, 1.43, 5.88], [1.48, 8.02, 6.87], [1.48, 5.23, 7.78], [1.48, 2.38, 8.73], [1.46, 8.98, 9.73], [1.46, 6.18, 10.8], [1.5, 3.37, 11.39], [1.55, 0.81, 12.6], [1.5, 3.28, 14.0], [1.5, 5.92, 14.74], [1.49, 9.05, 15.96], [1.49, 2.34, 16.69], [1.49, 5.18, 17.65], [1.49, 7.97, 18.59], [1.49, 1.4, 19.56], [1.49, 4.19, 20.47], [1.49, 7.05, 21.45], [1.49, 0.44, 22.37], [4.47, 0.45, 3.06], [4.46, 7.07, 3.98], [4.46, 4.22, 4.95], [4.46, 1.43, 5.88], [4.46, 8.02, 6.86], [4.46, 5.24, 7.77], [4.47, 2.39, 8.72], [4.44, 8.98, 9.69], [4.46, 6.23, 10.83], [4.47, 3.38, 11.4], [4.45, 0.49, 12.68], [4.47, 3.31, 14.01], [4.43, 6.19, 14.63], [4.44, 8.9, 15.69], [4.49, 2.32, 16.67], [4.48, 5.2, 17.65], [4.48, 7.97, 18.56], [4.49, 1.41, 19.56], [4.47, 4.19, 20.47], [4.47, 7.05, 21.45], [4.47, 0.44, 22.37], [7.45, 0.45, 3.06], [7.44, 7.07, 3.98], [7.44, 4.22, 4.95], [7.44, 1.43, 5.88], [7.45, 8.02, 6.86], [7.44, 5.24, 7.78], [7.44, 2.38, 8.73], [7.47, 8.99, 9.67], [7.44, 6.15, 10.79], [7.42, 3.36, 11.4], [7.37, 0.66, 12.69], [7.43, 3.3, 14.01], [7.52, 6.2, 14.59], [7.49, 8.92, 15.69], [7.44, 2.31, 16.67], [7.45, 5.2, 17.64], [7.45, 7.97, 18.56], [7.43, 1.41, 19.56], [7.45, 4.2, 20.47], [7.45, 7.05, 21.45], [7.45, 0.44, 22.37], [-0.0, 7.97, 2.08], [-0.0, 5.12, 3.07], [-0.0, 2.36, 4.03], [-0.0, 8.95, 4.97], [-0.0, 6.14, 5.89], [-0.0, 3.32, 6.85], [0.0, 0.5, 7.77], [-0.0, 7.09, 8.78], [-0.01, 4.31, 9.65], [-0.01, 1.46, 10.61], [-0.01, 4.98, 12.73], [1.45, 8.07, 13.84], [0.01, 1.37, 14.77], [-0.01, 4.24, 15.77], [0.02, 7.06, 16.62], [-0.02, 0.46, 17.69], [-0.0, 3.28, 18.57], [0.01, 6.1, 19.54], [-0.0, 8.92, 20.46], [0.0, 2.34, 21.4], [0.0, 5.1, 22.36], [0.0, 7.96, 23.34], [2.98, 7.97, 2.08], [2.98, 5.11, 3.07], [2.98, 2.36, 4.03], [2.98, 8.95, 4.97], [2.97, 6.13, 5.88], [2.97, 3.32, 6.85], [2.97, 0.49, 7.77], [2.98, 7.09, 8.74], [2.98, 4.34, 9.66], [2.99, 1.49, 10.6], [2.93, 8.13, 11.53], [2.98, 5.05, 12.73], [2.98, 1.36, 14.78], [3.0, 4.25, 15.78], [2.98, 7.06, 16.66], [3.01, 0.47, 17.68], [2.99, 3.28, 18.57], [2.98, 6.1, 19.55], [2.99, 8.92, 20.46], [2.98, 2.34, 21.4], [2.98, 5.1, 22.36], [2.98, 7.96, 23.34], [5.96, 7.97, 2.08], [5.96, 5.11, 3.06], [5.96, 2.36, 4.03], [5.96, 8.95, 4.96], [5.96, 6.13, 5.87], [5.95, 3.32, 6.85], [5.95, 0.5, 7.77], [5.95, 7.09, 8.71], [5.95, 4.34, 9.65], [5.95, 1.48, 10.6], [5.99, 8.13, 11.42], [5.94, 5.09, 12.76], [5.98, 8.03, 13.98], [5.95, 1.39, 14.76], [5.96, 4.27, 15.76], [5.97, 7.04, 16.69], [5.96, 0.45, 17.64], [5.96, 3.29, 18.56], [5.96, 6.1, 19.55], [5.96, 8.92, 20.46], [5.96, 2.35, 21.4], [5.96, 5.1, 22.36], [5.96, 7.96, 23.34], [-0.03, 8.08, 11.91]]}, "notes_on_the_results": {"doubts": ["For W in place of Rh, with one Rh vacancy, at the boundary: its route along [1-30] passes a form with an atom on another element's site, and such routes weren't sought systematically."]}, "run_times": ["search for forms and paths on the learned potential PET-MAD (155 atoms): 2,714 s on 16 vCPUs (AMD EPYC).", "r²SCAN relaxations of forms, paths and saddles in our DFT code, 15 runs (155 atoms): 10 to 103 s each on one H100.", "force constants on the learned potential PET-MAD, from which DFT's optimiser starts, 11 runs (155 atoms): 38 to 222 s each on 8 vCPUs (AMD EPYC, Intel Xeon).", "search for forms and paths on the learned potential PET-MAD, 14 runs (127 to 155 atoms): 2 to 238 s each on 8 vCPUs (AMD EPYC, Intel Xeon).", "r²SCAN single point, with a search for lower electronic states, in our DFT code, 17 runs (127 to 432 atoms): 30 to 139 s each on one H100.", "PBEsol stresses of the perfect crystal, for its lattice, in our DFT code (2 atoms): 10 s on 16 vCPUs (AMD EPYC).", "PBEsol single point, with a search for lower electronic states, in our DFT code, 6 runs (127 to 155 atoms): 18 to 25 s each on one H100.", "RPBE stresses of the perfect crystal, for its lattice, in our DFT code (2 atoms): 8 s on 16 vCPUs (AMD EPYC).", "RPBE single point, with a search for lower electronic states, in our DFT code, 6 runs (127 to 155 atoms): 19 to 42 s each on one H100.", "r²SCAN single point, with a search for lower electronic states, in our DFT code (156 atoms): 38 s on one H200.", "PBEsol single point, with a search for lower electronic states, in our DFT code (156 atoms): 18 s on one H200.", "RPBE single point, with a search for lower electronic states, in our DFT code (156 atoms): 21 s on one H200.", "r²SCAN relaxations of forms, paths and saddles in our DFT code, 5 runs (127 atoms): 295 to 760 s each on 8 vCPUs (AMD EPYC 9755).", "r²SCAN single point, with a search for lower electronic states, in our DFT code (128 atoms): 207 s on 16 vCPUs (AMD EPYC).", "PBEsol single point, with a search for lower electronic states, in our DFT code (128 atoms): 87 s on 16 vCPUs (AMD EPYC).", "RPBE single point, with a search for lower electronic states, in our DFT code (128 atoms): 80 s on 16 vCPUs (AMD EPYC).", "r²SCAN relaxation in our DFT code (127 atoms): 144 s on 8 vCPUs (AMD EPYC 9755).", "r²SCAN relaxation in our DFT code (431 atoms): 15 s on one H100."]}